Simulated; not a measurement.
{"formula": "Rb2Mg2O3", "space_group": "P2_1/c", "property": "spin–orbit splittings at the band edges", "method": {"name": "r²SCAN with spin–orbit coupling", "program": "dft", "known_error": "In our tests on 11 semiconductors with no atom heavier than tellurium, r²SCAN's split-off energies were typically 5% under the measured ones (in Carrier and Wei, arXiv:cond-mat/0403409), while its gaps are usually too narrow, and its spin splittings have had only one test against measurement (Sakano et al., arXiv:1205.3005)."}, "notes": ["The bands, and so the gap, were made self-consistent with spin–orbit coupling, with no atom moved.", "The crystal has an inversion, which with time reversal keeps every level twofold, so no band's spins are split.", "Coordinates of k are in the reciprocal axes of the conventional cell.", "The remaining notes are on the crystal's structure and ground state.", "The gap in r²SCAN is typically 20 to 30% too narrow, by our tests."], "caution": "The crystal's structure or ground state is in some doubt; see the notes after the results.", "values": {"r²SCAN_gap_without_the_coupling_eV": 3.63, "r²SCAN_gap_with_the_coupling_eV": 3.63, "valence_top_at": "zone-boundary point k = (0.5, 0, 0)", "conduction_bottom_at": "Γ", "valence_spin_splitting_meV": 0, "valence_spin_splitting_coefficient_α_eV_Å": 0, "conduction_spin_splitting_meV": 0, "conduction_spin_splitting_coefficient_α_eV_Å": 0}, "structure": {"cell": {"a": 5.943, "b": 6.223, "c": 6.619, "beta": 113.26}, "sites": [["Rb", "4e", 0.1815, 0.1195, 0.4209], ["Mg", "4e", 0.3381, 0.6046, 0.5783], ["O", "2a", 0, 0, 0], ["O", "4e", 0.4161, 0.6496, 0.3053]], "relaxed_in": "r²SCAN", "starting_structure": "a calculated one from the Alexandria database"}, "ground_state": {"method": "r²SCAN", "program": "dft", "energy_above_hull_meV_per_atom": 66, "magnetic_order": "none"}, "notes_on_the_results": {"notes": ["Without the coupling, neither edge is a threefold level that lies clear of the other bands, so no split-off energy is given.", "The remaining notes are on the crystal's structure and ground state.", "Learned potentials relaxed some other structures of this formula and put them higher, and DFT didn't calculate them, so one may still be lower."]}, "run_times": {"this_property": ["r²SCAN+SOC single point with band energies (14 atoms, 40 k-points, with a search for the band edges over many further k-points): 14 s on 16 vCPUs (Intel Xeon)."]}}